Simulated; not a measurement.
{"formula": "La4HfN5", "space_group": "I4", "property": "plasma frequency and Fermi velocity", "method": {"name": "r²SCAN", "program": "The DFT code and BoltzTraP2 26.3.1", "known_error": "In our tests on 28 metals, its plasma frequencies missed the measured ones by 13% in the median and were mostly too high, most of all in the magnets Fe and FeSn, at 1.7 and 2.6 times the measured."}, "notes": ["BoltzTraP2 interpolated the bands from 168 irreducible k-points. The sums over the Fermi surface are at 300 K, without spin–orbit coupling. The plasma frequency is Drude's, unscreened. All electrons are taken to have one mean free path λ, which isn't calculated. Correlations that make electrons heavier are left out."], "structure": {"cell": {"a": 8.048, "c": 5.293}, "sites": [["La", "8c", 0.1065, 0.2997, 0], ["Hf", "2a", 0, 0, 0.459], ["N", "2a", 0, 0, 0.0735], ["N", "8c", 0.0899, 0.267, 0.5024]], "relaxed_in": "r²SCAN", "starting_structure": "a calculated one from the Alexandria database"}, "values": {"plasma_frequency_eV": 2.72, "rms_fermi_velocity_1e5_m_per_s": 4.78, "resistivity_times_mean_free_path_1e-16_ohm_m2": 32.8, "lowest_plasma_frequency_eV": 2.49, "highest_plasma_frequency_eV": 3.14, "resistivity_times_mean_free_path_along_best_axis_1e-16_ohm_m2": 23.9, "resistivity_times_mean_free_path_along_worst_axis_1e-16_ohm_m2": 40.4}, "ground_state": {"method": "r²SCAN", "program": "dft", "energy_above_hull_meV_per_atom": 25, "magnetic_order": "none"}, "notes_on_the_results": {"notes": ["The plasma frequency is 2.49 eV in the ab plane and 3.14 along c, with a root mean square of 2.72. On their own k-mesh, these sums have 0.21 states per eV and atom at the Fermi level.", "The resistivity times λ is 40.4 × 10⁻¹⁶ Ω m² in the ab plane and 23.9 along c, with a harmonic mean of 32.8."]}, "run_times": {"this_property": ["r²SCAN single point with band energies (10 atoms, 256 k-points, bands at 60 k-points): 32 s on 4 vCPUs (AMD EPYC).", "r²SCAN single point with band energies, 2 runs (10 atoms, 256 k-points): 21 s (bands at 168 k-points) and 28 s (bands at 320 k-points) on 16 vCPUs (AMD EPYC).", "BoltzTraP2, band interpolation and Boltzmann transport, 2 runs (10 atoms, 3 bands): 3 s (60 irreducible k-points) and 4 s (168 irreducible k-points) on 4 vCPUs (AMD EPYC).", "Together these used 16 vCPU-minutes."]}}